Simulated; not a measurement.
{"formula": "Sr2TaN3", "space_group": "C2/c", "property": "point defect", "of": {"defect": "V on Ta's site"}, "method": {"name": "r²SCAN supercell at one k-point, searched from several starting structures in PBEsol, corrected for its size, and set against HSE06's band edges", "program": "VASP 6.6.1, with our DFT code for the band edges and the permittivity, and pydefect 0.10.1 for the correction", "known_error": "Twenty-nine levels of Ti to Cu, nearly all in tetrahedral semiconductors, were 0.2 eV from measured ones on average, but both in gaps of over 3.5 eV were 0.8 too high, and localised holes were up to 0.8 eV too deep; formation energies were 0.5 eV off for Schottky and Frenkel pairs, nearly all in halides, and a like calculation of neutral oxygen vacancies was 0.8 eV off."}, "notes": ["Charges from +4 to −4 were calculated, in a supercell of 72 atoms whose images lie 10.6 Å apart. There, at one mean-value k-point, away from Γ, VASP relaxed 45 defect structures with PBEsol, and then, with r²SCAN, the best at each charge that the defect held. A relaxation stops, often at its first step in the second functional, once it is predicted to gain under 4 meV more in the first or 8 meV in the second, and that gain is counted. One that runs out of steps may have up to 50 meV left. The size correction (after Kumagai and Oba) uses a static permittivity of 12.4 to 15.8 by axis.", "The remaining notes are on the crystal's structure and ground state.", "The gap in r²SCAN is typically 20 to 30% too narrow, by our tests."], "caution": "Some of these results are doubtful; see the notes after them.", "structure": {"cell": {"a": 6.014, "b": 11.276, "c": 12.593, "beta": 92.23}, "sites": [["Sr", "8f", 0.2309, 0.116, 0.4234], ["Sr", "8f", 0.2445, 0.2013, 0.8594], ["Ta", "8f", 0.2347, 0.4982, 0.3364], ["N", "4e", 0, 0.5822, 0.25], ["N", "4e", 0, 0.9999, 0.25], ["N", "8f", 0.1714, 0.3373, 0.3745], ["N", "8f", 0.2117, 0.0934, 0.0411]], "relaxed_in": "r²SCAN", "starting_structure": "a measured one from the Crystallography Open Database"}, "values": {"host_band_gap_eV": 3.51, "stable_charges": [4, 1, 0, -1], "further_charges_may_be_stable": true, "transition_levels": [{"charges": "+4/+1", "above_valence_band_eV": 0.01, "below_conduction_band_eV": 3.5}, {"charges": "+1/0", "above_valence_band_eV": 0.19, "below_conduction_band_eV": 3.32}, {"charges": "0/-1", "above_valence_band_eV": 3.04, "below_conduction_band_eV": 0.47}], "formation_energy_with_fermi_level_at_valence_band_top_eV": {"+4": 0.0, "+3": 0.03, "+1": 0.05, "0": 0.24, "-1": 3.28}, "formation_energy_with_fermi_level_in_mid_gap_eV": 0.24, "growth_for_these_energies": {"favours_the_defect": "most", "chemical_potentials_from_elements_at_0_K_eV": {"V": -0.34, "Ta": -0.35}, "in_equilibrium_with": ["solid Sr₂VN₃ from the Materials Project"]}, "unpaired_electrons": {"+4": 0, "+1": 1, "0": 0, "-1": 1}, "capture_of_a_carrier": {"charge_before": -1, "captures": "hole", "zero_phonon_line_eV": 3.04, "relaxation_energy_eV": 0.56, "mean_phonon_energy_meV": 81, "huang_rhys_factor": 6.9, "classical_barrier_to_nonradiative_capture_eV": 2.75, "emission_peak_if_radiative_eV": 2.48, "emission_width_at_300_K_eV": 0.52}}, "ground_state": {"method": "r²SCAN", "program": "our DFT code", "energy_above_hull_meV_per_atom": 0, "magnetic_order": "none"}, "notes_on_the_results": {"notes": ["Aligned by the mean electrostatic potential, HSE06's valence-band top lies 0.46 eV below r²SCAN's, and its conduction-band bottom 0.17 eV above r²SCAN's, whose gap is 2.88 eV with the supercell's settings. These values leave out spin–orbit coupling, which hardly changes the ground state's gap. Unless it is said below, a deep level stays put while those edges move, so its depth changes by that edge's shift.", "The level (+4/+1) takes more than one electron at once (negative U), and there the charge +3 lies 0.01 eV higher and +2 lies 1.09 eV higher. At the level (+1/0) the hole is localised on and around one N (one with 4 Sr and 1 V neighbours), though it is at the point of spreading. Its energy is taken from the orbital that it empties, in the distorted cell with that orbital filled, since r²SCAN would spread it out, and moves with the valence-band top from r²SCAN to HSE06. In our tests holes that spread this far over their neighbours came out 0.2 to 0.3 eV too deep in a cell of the usual size.", "At a charge of 0, it has 4 N at 1.76 to 1.89 Å, where Ta had 4 N at 1.90 to 1.99 Å. At a charge of −1, with one unpaired electron and 71% of the atoms' spin on one V, it has 4 N at 1.81 to 1.97 Å, where Ta had 4 N at 1.90 to 1.99 Å. At a charge of +4, it has 5 N at 1.77 to 1.99 Å, where Ta had 4 N at 1.90 to 1.99 Å, and lies 0.6 Å off the site, and one N atom has moved 1.6 Å towards the defect's site, and two N have formed a bond of 1.26 Å. At a charge of +1 the defect has the localised hole. 35% of its orbital is on one N, with 39% in all on three more N, up to 5.1 Å away. The first N's bond to V, of 1.78 Å, lengthens by 0.01 Å, and its 4 bonds to Sr, of 2.63 to 2.89 Å, lengthen by between 0.01 and 0.17 Å.", "At a charge of −4 it or the atoms near it can rearrange, but the best such structure that was found misses being stable by 0.33 eV where it comes nearest: it has 4 N at 1.80 to 1.95 Å, where Ta had 4 N at 1.90 to 1.99 Å.", "At a charge of −1 the defect can capture a hole from the valence-band top, which frees 3.04 eV. The atoms then move, by 1.6 amu^½ Å in mass-weighted distance, and give 0.56 eV to phonons, so the emission peaks at 2.48 eV. Of that relaxation, 0.20 eV is the correction for the cell's size, mostly for the ions' polarisation beyond it. The motion and its forces are only those within the cell. By the forces that set off that motion, the phonons' mean energy is 81 meV, and so the Huang–Rhys factor is 6.9. That makes the band 0.50 eV wide at half its height in the cold, and 0.52 eV at 300 K. The two states' parabolas cross 2.8 eV up, which is the classical barrier to capture without light. Any error in HSE06's gap passes into these energies. Stiff modes rule the phonons' mean energy, so the Huang–Rhys factor is a lower bound. This isn't the light of a transition within V's own d or f shells, which wasn't calculated. In our tests in GaN, this method's emission peaks were 0.15 to 0.9 eV too low.", "Where V has a partly filled d or f shell, its levels are less sure, since r²SCAN misplaces such a shell. At a charge of +2 a state with two unpaired electrons lay lowest in PBEsol, but had some of its charge in a band. So the one that was kept, with no unpaired electrons, may be an excited state, and that charge more stable than it seems. That near the valence-band top, and at so high a charge, (+4/+1) may not lie in the gap at all, given the error of the correction for the cell's size.", "These numbers aren't settled, and are only for information. With the Fermi level at the valence-band top, the formation energy came out at 7.09 eV at a charge of −2, 10.51 eV at −3 and 14.15 eV at −4.", "With the Fermi level at the valence-band top, the formation energy is 1.12 eV at a charge of +2. By these runs that charge is never stable.", "N₂ is taken as no richer than at 1000 K and 1 bar, and all else is at 0 K. With the Fermi level less than 0.23 eV below the conduction-band bottom its energy is below zero, so it would form until it had pushed the Fermi level back.", "The size correction reaches 1.9 eV, so the energy at a charge of +4 is less sure. At a charge of +1 the hole is no deeper than so loose a carrier can come out too deep, so it may not be localised at all. An electron that might trap itself beside it wasn't sought. This V has no valence electron left to give once the defect's charge is 0, so at +4 the further holes are on the host's atoms. Only the nearest neighbours are listed, so longer bonds may be left out. HSE06 often makes so wide a gap too narrow, by a few tenths of an eV or, in the widest, by over 2 eV, so levels may lie further from one edge or both than is given, and one just inside the true gap may be missed. The edges' error also passes into the formation energies of charged states, and of those with a shallow or localised carrier.", "The remaining notes are on the crystal's structure and ground state.", "An estimate puts this formula's other structure higher. It rests on a stored DFT result in our DFT code's r²SCAN+rVV10, shifted by a fit to the scale of our DFT code's r²SCAN. Only the shift depends on a structure that a learned potential relaxed."]}, "run_times": {"this_property": ["Our DFT code, r²SCAN single point (24 atoms, 24 k-points): 18 s on 4 vCPUs (AMD EPYC).", "Our DFT code, HSE06 single point with band energies (24 atoms, 24 k-points, bands at 6 k-points): 3.8 min on 16 vCPUs (AMD EPYC).", "Our DFT code, r²SCAN single point with band energies (24 atoms, 50 k-points, bands at 4 k-points): 10 s on 16 vCPUs (AMD EPYC).", "Our DFT code, r²SCAN DFPT Γ-point phonons, permittivity and Born charges with their ground state (24 atoms, 40 k-points, further k-points of its own for the field's response): 67 s on 16 vCPUs (AMD EPYC).", "pydefect, finite-size charge corrections, 56 runs: 2 to 4 s each on 4 vCPUs, summing to 2.4 min.", "Its runs, timed or not, include those on the perfect crystal, and any on an element, but not those behind its hull of competing phases."]}}